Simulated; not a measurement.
{"series": "The size of Li on a site of Ta in metals", "what_changes": "the host", "about": "These values are gathered from the members' own records, and the series may have further members that aren't given here. A pair of members is compared in the methods that have both. The methods disagree on it if two put it in opposite orders, each by more than any stated margin, and it's otherwise too close to tell if one is within that margin. Signs are counted likewise. A percentage is null where the mean size is within the margin. Agreement between methods doesn't show that they're right.", "quantities": [{"quantity": "the relaxation volume, in Å³", "methods_and_checks": ["Plane-wave PAW DFT, from supercells' stresses, with each method on its own lattice. On about 4×4×4 k-points the main method (PBEsol, or RPBE in Fe, Co and Ni) missed 63 measured volumes of solutes and vacancies in elemental metals by just over 25% of their mean size on average, with every clear sign right, which narrowly fails a mark that was set beforehand. It was worst in iron and for both vacancies that were checked, whose contractions came out about twice the measured ones. No compound was checked. The series' departures from straight lines depend on the k-mesh, and are unsure."], "members": [{"member": "WC-type TaN", "PBEsol": -2.4, "r²SCAN": -2.1, "RPBE": -2.2}, {"member": "rock-salt TaC", "PBEsol": -1.9, "r²SCAN": -1.8, "RPBE": -1.8}], "agreement": {"margin": 0.7, "all methods": {"on_each_member's_sign": {"agree": 2, "disagree": 0}, "on_each_pair's_order": {"agree": 0, "disagree": 0, "too_close_to_tell": 1}}, "r²SCAN against PBEsol": {"on_each_member's_sign": {"agree": 2, "disagree": 0}, "on_each_pair's_order": {"agree": 0, "disagree": 0, "too_close_to_tell": 1}, "mean_difference": 0.2, "mean_absolute_difference_as_percent_of_the_mean_size": 9.3, "mean_absolute_difference_in_changes_between_members_as_percent_of_their_mean_size": null}, "RPBE against PBEsol": {"on_each_member's_sign": {"agree": 2, "disagree": 0}, "on_each_pair's_order": {"agree": 0, "disagree": 0, "too_close_to_tell": 1}, "mean_difference": 0.15, "mean_absolute_difference_as_percent_of_the_mean_size": 7.0, "mean_absolute_difference_in_changes_between_members_as_percent_of_their_mean_size": null}}}]}